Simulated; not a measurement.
{"formula": "Hf6Co16Ge7", "space_group": "Fm-3m", "property": "orbital make-up of the electronic states", "method": {"name": "r²SCAN, with Löwdin's projections of the states", "program": "our DFT code", "known_error": "In our tests on 61 crystals, our DFT code and VASP agreed within 0.05 eV on a centre and 1 point on a share nine times in ten, but another choice of orbitals often changes a share by 10 to 60% of itself, and typically moves a centre by 0.1 eV, or by 0.3 for an early metal's d and 0.7 for a metal's p."}, "notes": ["Our DFT code projects the states on free atoms' orbitals, made orthogonal by Löwdin's method, and our own script averages over energy, so counts and shares are approximate.", "A shell's centre is the mean energy of the middle 80% of its filled states, over all its element's atoms, and its marks are the means around their 10% and 90% points. Its count includes its share of the bonds, so a formally empty shell has one too.", "Energies are from the Fermi level, and states are counted down to −12 eV, or −17 for Hf 5d, Ge 4s and Ge 4p. A shell may have gaps between its marks, so its centre is a mean and needn't be a level. Weight in a distant band can pull a mark far out, and the centre too.", "Densities of states are of both spins, and are converged to about 5%, except beside narrow peaks and in dips. Those at the Fermi level are averaged over about 0.1 eV, so beside a steep edge they take in its tail.", "The rest of the states lies in shells that aren't named, such as most elements' outer s, or in no orbital, as between the atoms. Most metals' empty p shells aren't projected on, so their neighbours' counts and shares take in part of that weight.", "These states are calculated without spin–orbit coupling, which would split Hf 5d.", "The remaining notes are on the crystal's structure and ground state.", "r²SCAN puts the magnetic metals Cr, Fe and Co too low in energy beside many of their compounds, so one that has been made can seem unstable, most of all where that element is among its competing phases.", "r²SCAN can give a metal moments that are too large, or that the real one lacks, and can choose the wrong order."], "values": {"filled_shells": {"Hf 5d": {"electrons_per_atom": 3.1, "centre_eV": -2.5, "lower_mark_eV": -6.7, "upper_mark_eV": -0.6}, "Co 3d": {"electrons_per_atom": 7.9, "centre_eV": -2.17, "lower_mark_eV": -4.3, "upper_mark_eV": -0.7}, "Ge 4s": {"electrons_per_atom": 1.3, "centre_eV": -10.19, "lower_mark_eV": -11.4, "upper_mark_eV": -6.0}, "Ge 4p": {"electrons_per_atom": 3.2, "centre_eV": -4.47, "lower_mark_eV": -6.5, "upper_mark_eV": -1.5}}, "states_at_the_fermi_level_per_eV_per_atom": 0.38, "mean_states_per_eV_per_atom_in_ranges_from_the_fermi_level": {"−1.5 to 0 eV": 1.13, "−0.3 to 0 eV": 0.47, "0 to 0.3 eV": 0.49, "0 to 1.5 eV": 0.65}, "shares_at_the_fermi_level_percent": {"Co 3d": 63, "Hf 5d": 17, "Ge 4p": 10, "Ge 4s": 1, "the rest": 10}, "states_at_the_fermi_level_per_eV_per_atom_of_its_element": {"Hf 5d": 0.32, "Co 3d": 0.43, "Ge 4s": 0.009, "Ge 4p": 0.15}}, "structure": {"cell": {"a": 11.497}, "sites": [["Hf", "24e", 0.2932, 0, 0], ["Co", "32f", 0.1202, 0.1202, 0.1202], ["Co", "32f", 0.3267, 0.3267, 0.3267], ["Ge", "4a", 0, 0, 0], ["Ge", "24d", 0, 0.25, 0.25]], "relaxed_in": "r²SCAN", "starting_structure": "a calculated one from the Materials Project"}, "ground_state": {"method": "r²SCAN", "program": "our DFT code", "energy_above_hull_meV_per_atom": 23, "magnetic_order": "antiferromagnetic"}, "notes_on_the_results": {"notes": ["Within 1.5 eV of the Fermi level the density of states, per eV and atom and averaged over about 0.1 eV, is highest (1.81) at −0.75 eV. It stays above half of that from −2.43 to −0.48 eV, which reaches beyond those 1.5 eV. Within 1.5 eV of the Fermi level it is lowest (0.35) at +0.50 eV."]}, "run_times": {"this_property": ["Our DFT code, r²SCAN single point with density of states (29 atoms, 6×6×6 k-mesh, 10×10×10 k-mesh for the density of states, spin-polarised): 4.8 min on 16 vCPUs (AMD EPYC)."]}}